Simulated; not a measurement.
{"film": "amorphous Ga₂O₃", "defect": "one added H", "method": "Plane-wave PAW DFT in VASP 6.6.1, with the potentials In_d, Ga_d_GW, Zn, O and H, at 450 eV, in a periodic amorphous cell of about 72 metal atoms, made self-consistent at the one k-point (¼, ¼, ¼). Each run begins with a rough one in PBEsol, which in a charged cell gives a BRMIX warning, as it starts from neutral atoms. Every run is a single point at a structure that r²SCAN relaxed in our DFT code, in a cell that a learned potential had quenched. A defect's structure is a minimum from a search about one site. It needn't be the lowest there, nor its charge the stable one. The cell has one defect for about 100 O, and a uniform background cancels any charge. Its O are matched to the perfect film's by the least movement, which also names any vacant site, and a distance from the defect is from the nearest of that site and its H. r²SCAN and LAK are meta-GGAs, and HSE06 is a screened hybrid. A quadrupole coupling, as NMR sees it, is C_Q = eQV_zz/h, where V_zz is the largest principal value in size of the electric field gradient at the nucleus, with the atoms at rest and no spin. η is that tensor's asymmetry, from 0 to 1, and near 1 the sign of C_Q means little. Q is 2.85783 for ²H, −25.58 for ¹⁷O, 772 for ¹¹⁵In, 107 for ⁷¹Ga and 122 for ⁶⁷Zn, in mb (Pyykkö, Mol. Phys. 116, 1328, 2018), the last good to 8%. The cores are frozen, so their polarisation is left out. The atoms described are any H, any hydroxyl's O, the nearest metal to any H on metal and, where electrons are trapped, the nearby metal or pair of metals whose spheres gain most s electrons in r²SCAN. Beside an H, those must also match the metals that hold the electrons in our DFT code. If that leaves no O or no metal, the most changed one is added, which is that within 4 Å whose 1s level the defect moves most, up or down. In, Ga and Zn count as bonded to O within 2.65, 2.35 and 2.5 Å, and to H within 2.45, 2.2 and 2.25, and H to O within 1.3.", "film's_making": "The film is modelled by 8 cubic, periodic and stoichiometric cells of 180 atoms, with no surface and no hydrogen of their own. A learned potential cooled each from a melt, at 10 K/ps from 1,900 to 700 K, at no pressure. r²SCAN relaxed the cells to zero pressure, though a cube keeps a shear stress of about 1 GPa, and aged them: it put a vacancy (neutral, and +2) or a proton at each O, or a hydride beside each metal atom, relaxed, undid that and relaxed again, and kept any form that was over 0.04 eV lower with no O–O or metal–metal bond. A wider search can still find lower ones. A sputtered or ALD film isn't made so, and its structure may differ.", "known_errors": "Against PySCF's r²SCAN with all electrons in 11 small molecules, the gradients at In, Ga and Zn were on average 10 to 12% too small with the usual potentials, and 2 to 4% with semicore ones, which free the next s and p shells. With either they were about 4% too small at O, and 3% too large at H. In four cells of amorphous InGaZnO₄, semicore potentials raised In's by 10%, Ga's by 9% and Zn's by 4%. No value here is corrected for that. In five defects' cells with the usual potentials, a cutoff of 600 eV or four k-points moved an element's in r²SCAN by under 1% on average. No larger cell was tried, and no second code has repeated a film.", "lab_check": "Against seven measured couplings of Zn, Ga and O in crystalline oxides and hydroxides, r²SCAN's median miss was 20%, which misses our bar of 15%, LAK's 20% and HSE06's 18%. r²SCAN's were 20 to 26% too small at three Ga, 43% at the one Zn, and up to 17% too large at three O. With semicore potentials, which we tried afterwards, its median miss was 18%. We found none at In or H, or in a film.", "series": "Quadrupole couplings: added H atoms in amorphous Ga₂O₃", "cell": {"name": "cell 4, site 179", "atoms_with_no_defect": "Ga72 O108", "side_Å": 12.82, "film's_density_g/cm³": 5.26}, "charge": "−1", "hydrogen_is": "H on metal", "atoms_within_4_Å_of_the_defect_or_described_below,_by_their_numbers_in_this_cell,_xyz_in_Å": "H 180: 0.00 0.00 0.00; Ga 47: -0.46 0.37 -1.45; Ga 8: -0.85 0.74 1.85; O 75: -0.01 -0.90 2.23; Ga 10: 2.30 -0.65 -0.58; O 140: 1.37 0.00 -2.09; O 179: -2.21 1.02 0.68; Ga 34: 0.17 -2.35 1.09; O 150: 1.29 -2.27 -0.37; O 174: 0.19 2.22 1.57; O 103: -1.26 -1.12 -2.24; O 167: -0.78 2.22 -1.54; O 164: 2.83 0.59 0.61; O 72: -1.40 -2.84 0.24; Ga 22: -0.16 3.17 -0.10; Ga 62: 2.08 2.18 1.38; O 165: 1.69 2.94 -0.33; Ga 5: -1.36 -3.07 -1.65; O 127: -2.97 -1.20 2.19; Ga 66: -3.77 0.35 1.23", "about_this_form": ["This form came from a search for H on metal, which usually isn't the lowest at this charge: in r²SCAN a hydroxyl beside a metal–metal bond is often lower.", "The film doesn't go back once this defect is undone, so its changes include a lasting rearrangement."], "nuclei": [{"nucleus": "²H of atom 180", "is": "an H on metal", "neighbours_(and_how_many_O_each_metal_has)": "Ga at 1.57 Å (3 O), Ga at 2.17 Å (4 O); nearest O at 2.40 and 2.50 Å", "C_Q_MHz": {"r²SCAN": 0.074, "LAK": 0.077, "HSE06": 0.074}, "η": {"r²SCAN": 0.22, "LAK": 0.22, "HSE06": 0.22}}, {"nucleus": "¹⁷O of atom 179", "is": "the most changed O within 4 Å", "neighbours_(and_how_many_O_each_metal_has)": "Ga at 1.78 Å (4 O), Ga at 1.82 Å (4 O)", "from_the_defect_Å": 2.53, "in_the_perfect_film": "Ga at 1.84 Å (4 O), Ga at 1.91 Å (4 O), Ga at 1.92 Å (5 O)", "moved_from_there_Å": 0.38, "in_the_perfect_film_in_r²SCAN": {"C_Q_MHz": 6.15, "η": 0.36}, "C_Q_MHz": {"r²SCAN": -4.84, "LAK": -4.53, "HSE06": -5.04}, "η": {"r²SCAN": 0.9, "LAK": 0.86, "HSE06": 0.92}}, {"nucleus": "⁷¹Ga of atom 47", "is": "the nearest metal to an H on metal", "neighbours": "O at 1.87, 1.88 and 1.97 Å; H at 1.57 Å; nearest metal Ga at 3.07 Å", "from_the_defect_Å": 1.57, "in_the_perfect_film": "O at 1.87, 1.87, 1.89 and 1.91 Å; nearest metal Ga at 2.90 Å", "moved_from_there_Å": 0.69, "in_the_perfect_film_in_r²SCAN": {"C_Q_MHz": -17.7, "η": 0.52}, "C_Q_MHz": {"r²SCAN": 24.6, "LAK": 24.8, "HSE06": 25.5}, "η": {"r²SCAN": 0.07, "LAK": 0.06, "HSE06": 0.06}}], "other_atoms_within_4_Å": {"columns": "the atom (and its neighbours), its distance from the defect in Å, C_Q in MHz in the perfect film in r²SCAN, the same here in r²SCAN, LAK and HSE06, and η here in r²SCAN", "rows": ["Ga 8 (4 O and 1 H, was 5 O) 2.17 -19.6 19.4 19.6 20.1 0.47", "O 75 (Ga3, was Ga4) 2.40 3.70 4.72 4.48 4.88 0.62", "Ga 10 (4 O) 2.46 20.4 23.3 23.5 24.2 0.70", "O 140 (Ga3) 2.50 5.18 5.89 5.48 6.11 0.08", "Ga 34 (4 O) 2.60 -19.6 -15.1 -15.1 -15.7 0.69", "O 150 (Ga3) 2.63 3.94 5.36 5.09 5.48 0.38", "O 174 (Ga3) 2.73 5.55 3.38 3.16 3.51 0.73", "O 103 (Ga3) 2.81 5.84 5.56 5.26 5.70 0.46", "O 167 (Ga3) 2.81 5.46 6.07 5.71 6.28 0.52", "O 164 (Ga3) 2.96 5.67 -5.00 -4.76 -5.16 0.89", "O 72 (Ga3) 3.18 3.87 4.07 3.87 4.16 0.70", "Ga 22 (4 O) 3.18 -32.9 -30.3 -30.3 -31.4 0.96", "Ga 62 (5 O, was 4 O) 3.31 31.2 -14.6 -14.7 -15.0 0.54", "O 165 (Ga3) 3.41 6.57 5.66 5.29 5.84 0.55", "Ga 5 (5 O) 3.74 -26.2 -17.5 -17.6 -18.1 0.75", "O 127 (Ga3) 3.88 6.71 6.29 5.94 6.44 0.08", "Ga 66 (4 O) 3.98 12.4 26.1 26.4 26.9 0.87"]}, "run_times": ["r²SCAN ground state, with core levels and field gradients, in VASP, 2 runs (180 to 181 atoms): 483 to 554 s each on 16 vCPUs (Intel Xeon).", "LAK ground state, with core levels and field gradients, in VASP (181 atoms): 450 s on 16 vCPUs (AMD EPYC).", "HSE06 ground state, with core levels and field gradients, in VASP (181 atoms): 2,223 s on 16 vCPUs (AMD EPYC)."]}